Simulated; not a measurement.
{"formula": "Ag2Mg2SeO6", "space_group": "C2/m", "property": "electric field gradients and quadrupole couplings", "method": {"name": "r²SCAN", "program": "dft", "known_error": "In our tests on 74 crystals, 83 quadrupole couplings of various elements lay typically 10% from the measured ones, and within 25% four times in five, though small ones can be far off."}, "notes": ["The gradients are for atoms at rest. Vzz is the tensor's principal value of largest size. A coupling is the size of eQVzz/h, for the isotope's tabulated quadrupole moment Q (Stone, IAEA, INDC(NDS)-0833, 2021). A site's number counts its element's sites in the structure's order.", "The remaining notes are on the crystal's structure and ground state.", "r²SCAN puts Cu's and Ag's filled d levels too high, so such a compound's gap is typically 0.8 to 1.5 eV too narrow, and can close."], "values": {"sites": {"Ag": {"Vzz_1e21_V_per_m2": -17.9, "asymmetry": 0.12}, "Mg": {"Vzz_1e21_V_per_m2": 1.2, "asymmetry": 0.03, "Vzz_axis": "at 63° to its shortest bond (to O)", "isotope": "25Mg", "quadrupole_coupling_size_MHz": 5.78, "highest_NQR_line_MHz": 1.73}, "Se": {"Vzz_1e21_V_per_m2": -8.2, "asymmetry": 0.02}, "O1": {"Vzz_1e21_V_per_m2": 16.4, "asymmetry": 0.01, "isotope": "17O", "quadrupole_coupling_size_MHz": 10.1, "highest_NQR_line_MHz": 3.04}, "O2": {"Vzz_1e21_V_per_m2": 13.2, "asymmetry": 0.44, "isotope": "17O", "quadrupole_coupling_size_MHz": 8.17, "highest_NQR_line_MHz": 2.37}}}, "structure": {"cell": {"a": 5.136, "b": 8.961, "c": 6.12, "beta": 93.85}, "sites": [["Ag", "4g", 0, 0.1594, 0], ["Mg", "4h", 0, 0.3359, 0.5], ["Se", "2c", 0, 0, 0.5], ["O", "4i", 0.3008, 0, 0.6583], ["O", "8j", 0.1342, 0.1503, 0.3348]], "relaxed_in": "r²SCAN", "starting_structure": "a calculated one from the Alexandria database"}, "ground_state": {"method": "r²SCAN", "program": "dft", "energy_above_hull_meV_per_atom": 37, "magnetic_order": "none"}, "run_times": {"this_property": ["r²SCAN single point with electric field gradients (11 atoms, 300 k-points): 14 s on 4 vCPUs (AMD EPYC)."]}}